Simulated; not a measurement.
{"series": "A radical breaks one of a surface atom's bonds (the surface: Si(111), with one H on each top Si atom; the site: 1; the bond: to *Si (a back bond); the atom's end groups: Cl₃; the atom's bonds to the solid: 1; the atom that the radical attacks: the reacting one; the added atom: Si)", "what_changes": "the etchant", "about": "These values are gathered from the members' own records, and the series may have further members that aren't given here. A pair of members is compared in the methods that have both. The methods disagree on it if two put it in opposite orders, each by more than any stated margin, and it's otherwise too close to tell if one is within that margin. Signs are counted likewise. A percentage is null where the mean size is within the margin. Agreement between methods doesn't show that they're right.", "quantities": [{"quantity": "the largest rise on the whole way from the reactants to the products, any desorption included, in eV", "methods_and_checks": [{"for": ["Cl"], "about": "Plane-wave PAW DFT on slabs in the DFT code, with no zero-point terms. A learned potential proposed the structures, r²SCAN+rVV10 converged them, and any other method is a single point on those. For five abstractions of H from silanes and germane by H or Br atoms in the gas, whose measured activation energies are 0.03 to 0.22 eV, r²SCAN+rVV10 and HSE06-D3(BJ) gave no barrier, and CCSD(T) on r²SCAN+rVV10's paths was 67% too low, so all missed our mark. The highest step of one atom's removal didn't predict the measured activation energies of eight whole etches of Si and SiO₂, and missed our mark. Three of those, all by halogens or their atoms, had a stage for which no path to a stable product was found, and the other five were off by 0.8 eV on average (about 80%). RPBE has no dispersion term, so can put a state that dispersion binds, as it does a large adsorbed molecule, far too high. The methods' agreement is therefore also counted without it."}, {"for": ["H"], "about": "Plane-wave PAW DFT on slabs in the DFT code, with no zero-point terms. A learned potential proposed the structures, r²SCAN+rVV10 converged them, and any other method is a single point on those. For five abstractions of H from silanes and germane by H or Br atoms in the gas, whose measured activation energies are 0.03 to 0.22 eV, r²SCAN+rVV10 and HSE06-D3(BJ) gave no barrier, and CCSD(T) on r²SCAN+rVV10's paths was 67% too low, so all missed our mark. The highest step of one atom's removal didn't predict the measured activation energies of eight whole etches of Si and SiO₂, and missed our mark. Three of those, all by halogens or their atoms, had a stage for which no path to a stable product was found, and the other five were off by 0.8 eV on average (about 80%). RPBE has no dispersion term, so can put a state that dispersion binds, as it does a large adsorbed molecule, far too high. The methods' agreement is therefore also counted without it. A value “on a cluster” is a hybrid's on the slab, corrected to the named method on a cluster that is cut from it, and so isn't independent of that hybrid's."}], "members": [{"member": "Cl", "note": "Its own record lists a doubt.", "r²SCAN+rVV10": 0.31, "HSE06-D3(BJ)": 0.5, "rev-vdW-DF2": 0.34, "RPBE": 0.0}, {"member": "H", "note": "No saddle was found. Its own record lists a doubt. Its path was found by leading the etchant in along one line, and a free one may react elsewhere first.", "r²SCAN+rVV10": 0.29, "CCSD(T) on a cluster": 0.38, "HSE06-D3(BJ)": 0.47, "rev-vdW-DF2": 0.31, "RPBE": 0.0, "ωB97M-V on a cluster": 0.4}], "agreement": {"margin": 0.03, "all methods but RPBE and CCSD(T) on a cluster and ωB97M-V on a cluster": {"on_each_member's_sign": {"agree": 2, "disagree": 0}, "on_each_pair's_order": {"agree": 0, "disagree": 0, "too_close_to_tell": 1}}, "all methods": {"on_each_member's_sign": {"agree": 0, "disagree": 0, "too_close_to_tell": 2}, "on_each_pair's_order": {"agree": 0, "disagree": 0, "too_close_to_tell": 1}}, "HSE06-D3(BJ) against r²SCAN+rVV10": {"on_each_member's_sign": {"agree": 2, "disagree": 0}, "on_each_pair's_order": {"agree": 0, "disagree": 0, "too_close_to_tell": 1}, "mean_difference": 0.185, "mean_absolute_difference_as_percent_of_the_mean_size": 61.7, "mean_absolute_difference_in_changes_between_members_as_percent_of_their_mean_size": null}, "rev-vdW-DF2 against r²SCAN+rVV10": {"on_each_member's_sign": {"agree": 2, "disagree": 0}, "on_each_pair's_order": {"agree": 0, "disagree": 0, "too_close_to_tell": 1}, "mean_difference": 0.025, "mean_absolute_difference_as_percent_of_the_mean_size": 8.3, "mean_absolute_difference_in_changes_between_members_as_percent_of_their_mean_size": null}, "RPBE against r²SCAN+rVV10": {"on_each_member's_sign": {"agree": 0, "disagree": 0, "too_close_to_tell": 2}, "on_each_pair's_order": {"agree": 0, "disagree": 0, "too_close_to_tell": 1}, "mean_difference": -0.3, "mean_absolute_difference_as_percent_of_the_mean_size": 100.0, "mean_absolute_difference_in_changes_between_members_as_percent_of_their_mean_size": null}}}, {"quantity": "the reaction energy, in eV", "methods_and_checks": [{"for": ["Cl"], "about": "Plane-wave PAW DFT on slabs in the DFT code, with no zero-point terms. A learned potential proposed the structures, r²SCAN+rVV10 converged them, and any other method is a single point on those. For five abstractions of H from silanes and germane by H or Br atoms in the gas, whose measured activation energies are 0.03 to 0.22 eV, r²SCAN+rVV10 and HSE06-D3(BJ) gave no barrier, and CCSD(T) on r²SCAN+rVV10's paths was 67% too low, so all missed our mark. The highest step of one atom's removal didn't predict the measured activation energies of eight whole etches of Si and SiO₂, and missed our mark. Three of those, all by halogens or their atoms, had a stage for which no path to a stable product was found, and the other five were off by 0.8 eV on average (about 80%). RPBE has no dispersion term, so can put a state that dispersion binds, as it does a large adsorbed molecule, far too high. The methods' agreement is therefore also counted without it."}, {"for": ["H"], "about": "Plane-wave PAW DFT on slabs in the DFT code, with no zero-point terms. A learned potential proposed the structures, r²SCAN+rVV10 converged them, and any other method is a single point on those. For five abstractions of H from silanes and germane by H or Br atoms in the gas, whose measured activation energies are 0.03 to 0.22 eV, r²SCAN+rVV10 and HSE06-D3(BJ) gave no barrier, and CCSD(T) on r²SCAN+rVV10's paths was 67% too low, so all missed our mark. The highest step of one atom's removal didn't predict the measured activation energies of eight whole etches of Si and SiO₂, and missed our mark. Three of those, all by halogens or their atoms, had a stage for which no path to a stable product was found, and the other five were off by 0.8 eV on average (about 80%). RPBE has no dispersion term, so can put a state that dispersion binds, as it does a large adsorbed molecule, far too high. The methods' agreement is therefore also counted without it. A value “on a cluster” is a hybrid's on the slab, corrected to the named method on a cluster that is cut from it, and so isn't independent of that hybrid's."}], "members": [{"member": "Cl", "note": "Its own record lists a doubt.", "r²SCAN+rVV10": -1.63, "HSE06-D3(BJ)": -1.31, "rev-vdW-DF2": -1.5, "RPBE": -2.09}, {"member": "H", "note": "Its own record lists a doubt.", "r²SCAN+rVV10": -0.9, "CCSD(T) on a cluster": -0.76, "HSE06-D3(BJ)": -0.59, "rev-vdW-DF2": -0.92, "RPBE": -1.58, "ωB97M-V on a cluster": -0.73}], "agreement": {"margin": 0.03, "all methods but RPBE and CCSD(T) on a cluster and ωB97M-V on a cluster": {"on_each_member's_sign": {"agree": 2, "disagree": 0}, "on_each_pair's_order": {"agree": 1, "disagree": 0}}, "all methods": {"on_each_member's_sign": {"agree": 2, "disagree": 0}, "on_each_pair's_order": {"agree": 1, "disagree": 0}}, "HSE06-D3(BJ) against r²SCAN+rVV10": {"on_each_member's_sign": {"agree": 2, "disagree": 0}, "on_each_pair's_order": {"agree": 1, "disagree": 0}, "mean_difference": 0.315, "mean_absolute_difference_as_percent_of_the_mean_size": 24.9, "mean_absolute_difference_in_changes_between_members_as_percent_of_their_mean_size": 1.4}, "rev-vdW-DF2 against r²SCAN+rVV10": {"on_each_member's_sign": {"agree": 2, "disagree": 0}, "on_each_pair's_order": {"agree": 1, "disagree": 0}, "mean_difference": 0.055, "mean_absolute_difference_as_percent_of_the_mean_size": 5.9, "mean_absolute_difference_in_changes_between_members_as_percent_of_their_mean_size": 20.5}, "RPBE against r²SCAN+rVV10": {"on_each_member's_sign": {"agree": 2, "disagree": 0}, "on_each_pair's_order": {"agree": 1, "disagree": 0}, "mean_difference": -0.57, "mean_absolute_difference_as_percent_of_the_mean_size": 45.1, "mean_absolute_difference_in_changes_between_members_as_percent_of_their_mean_size": 30.1}}}]}